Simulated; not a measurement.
{"formula": "CrBe2", "space_group": "P6_3/mmc", "property": "electric field gradients and quadrupole couplings", "method": {"name": "r²SCAN", "program": "dft", "known_error": "In our tests on 74 crystals, none a known magnet or with a U, 83 quadrupole couplings lay typically 10% from the measured ones, but small ones can be far off, and in four salts with nearly degenerate d orbitals Fe's Mössbauer splittings were mostly 1.6 to 3 times too large."}, "notes": ["The gradients are for atoms at rest. Vzz is the tensor's principal value of largest size. A coupling is the size of eQVzz/h, for the isotope's tabulated quadrupole moment Q (Stone, IAEA, INDC(NDS)-0833, 2021). A site's number counts its element's sites in the structure's order.", "The gradients are those of the magnetic state, whose order, uneven filling of the orbitals or slight distortion can give a site a gradient or an asymmetry that the structure's symmetry forbids. Where it makes a site's atoms differ, the largest is given. An NQR line leaves out the hyperfine field of that order, which would split it.", "The remaining notes are on the crystal's structure and ground state.", "A real form can lie above another if it is made at high pressure or temperature. DFT can also misrank two forms, as r²SCAN puts rutile above anatase, and hcp Co above bcc.", "r²SCAN puts the magnetic metals Cr, Fe and Co too low in energy beside many of their compounds, so one that has been made can seem unstable, most of all where that element is among its competing phases.", "In an intermetallic compound, boride, carbide or silicide of a transition metal, the gap in r²SCAN can be too wide as well as too narrow.", "r²SCAN can choose the wrong magnetic order, or give one to a crystal that really has none."], "caution": "The crystal's structure or ground state is in some doubt; see the notes after the results.", "values": {"sites": {"Cr": {"Vzz_1e21_V_per_m2": -0.4, "asymmetry": 0.0, "isotope": "53Cr", "quadrupole_coupling_size_MHz": 1.44, "highest_NQR_line_MHz": 0.72}, "Be1": {"Vzz_1e21_V_per_m2": -0.032, "asymmetry": 0.0, "Vzz_axis": "along c", "isotope": "9Be", "quadrupole_coupling_size_MHz": 0.041, "highest_NQR_line_MHz": 0.02}, "Be2": {"Vzz_1e21_V_per_m2": -0.059, "asymmetry": 0.1, "Vzz_axis": "at right angles to c", "isotope": "9Be", "quadrupole_coupling_size_MHz": 0.075, "highest_NQR_line_MHz": 0.038}}}, "structure": {"cell": {"a": 4.307, "c": 7.08}, "sites": [["Cr", "4f", "1/3", "2/3", 0.0646], ["Be", "2a", 0, 0, 0], ["Be", "6h", 0.8318, 0.6636, 0.25]], "relaxed_in": "r²SCAN", "starting_structure": "a calculated one from the Materials Project"}, "ground_state": {"method": "r²SCAN", "program": "dft", "energy_above_hull_meV_per_atom": 12, "magnetic_order": "antiferromagnetic"}, "notes_on_the_results": {"notes": ["The remaining notes are on the crystal's structure and ground state.", "The crystal lies 12 meV per atom above another structure of this formula, one from our own calculations in space group Fd-3m."]}, "run_times": {"this_property": ["r²SCAN single point with electric field gradients (12 atoms, 486 k-points, spin-polarised): 57 s on 4 vCPUs (AMD EPYC)."]}}